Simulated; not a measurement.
{"formula": "RaFe2S3", "space_group": "Amm2", "property": "band gap", "method": {"name": "HSE06, without phonons or spin–orbit coupling, but for the values that name the coupling", "program": "dft", "known_error": "In our tests on 44 magnetic insulators of 3d metals, HSE06 missed the measured gap, mostly an edge of absorption, by 0.7 eV on average, and was usually too wide."}, "notes": ["Whether the gap is direct is judged in the zone of the magnetic cell, which is twice as large as the crystal's primitive cell and folds its bands.", "HSE06 can open a false gap in a magnetic chalcogenide, pnictide or intermetallic compound of V, Cr, Fe, Co or Ni that is really a metal, or make a real gap far too wide: in one of our tests three times the measured one.", "That is with the moments along c, and is only an estimate, since a magnet's band edges may be other states in the two methods.", "The remaining notes are on the crystal's structure and ground state.", "Nearly all the compounds of Ra from which the hull is built are copies of like elements' compounds, so a missing competing phase is likelier than usual.", "r²SCAN can choose the wrong magnetic order, or give one to a crystal that really has none."], "structure": {"cell": {"a": 5.309, "b": 8.936, "c": 11.779}, "sites": [["Ra", "2a", 0, 0, 0], ["Ra", "2b", 0.5, 0, 0.3772], ["Fe", "8f", 0.2393, 0.1449, 0.6871], ["S", "2a", 0, 0, 0.5567], ["S", "2b", 0.5, 0, 0.7998], ["S", "4d", 0, 0.2142, 0.3058], ["S", "4e", 0.5, 0.2145, 0.0758]], "relaxed_in": "r²SCAN", "starting_structure": "a guess, made by putting other elements into another crystal's structure, with its cell estimated from like compounds, by learned potentials and a fit to DFT's volumes"}, "values": {"band_gap_eV": 2.16, "gap_type": "direct", "least_direct_gap_eV": 2.16, "band_gap_with_spin_orbit_eV": 2.15}, "ground_state": {"method": "r²SCAN", "program": "dft", "energy_above_hull_meV_per_atom": 0, "band_gap_eV": 1.13, "band_gap_with_spin_orbit_eV": 1.12, "magnetic_order": "antiferromagnetic"}, "notes_on_the_results": {"notes": ["The gap with spin–orbit coupling is HSE06's, less the 0.01 eV that the coupling takes from the gap in r²SCAN on this structure.", "The remaining notes are on the crystal's structure and ground state.", "The crystal's relaxation began in space group Cmcm with 12 atoms in the primitive cell, and didn't keep that symmetry."]}, "run_times": {"this_property": ["HSE06 single point with band energies (24 atoms, 9 k-points, bands at 3 k-points, spin-polarised): 1.7 min on 32 vCPUs (Intel Xeon)."]}}